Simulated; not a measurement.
{"formula": "VMo3P2", "space_group": "Immm", "property": "plasma frequency and Fermi velocity", "method": {"name": "r²SCAN", "program": "The DFT code and BoltzTraP2 26.3.1", "known_error": "In our tests on 28 metals, its plasma frequencies missed the measured ones by 13% in the median and were mostly too high, most of all in the magnets Fe and FeSn, at 1.7 and 2.6 times the measured."}, "notes": ["BoltzTraP2 interpolated the bands from 1129 irreducible k-points. The sums over the Fermi surface are at 300 K, without spin–orbit coupling. The plasma frequency is Drude's, unscreened. All electrons are taken to have one mean free path λ, which isn't calculated. Correlations that make electrons heavier are left out."], "structure": {"cell": {"a": 3.147, "b": 4.02, "c": 13.001}, "sites": [["V", "2a", 0, 0, 0], ["Mo", "2c", 0.5, 0.5, 0], ["Mo", "4j", 0.5, 0, 0.3207], ["P", "4j", 0.5, 0, 0.1404]], "relaxed_in": "r²SCAN", "starting_structure": "a calculated one from the Alexandria database"}, "values": {"plasma_frequency_eV": 4.24, "rms_fermi_velocity_1e5_m_per_s": 4.39, "resistivity_times_mean_free_path_1e-16_ohm_m2": 12.6, "lowest_plasma_frequency_eV": 4.03, "highest_plasma_frequency_eV": 4.55, "resistivity_times_mean_free_path_along_best_axis_1e-16_ohm_m2": 11.1, "resistivity_times_mean_free_path_along_worst_axis_1e-16_ohm_m2": 13.8}, "ground_state": {"method": "r²SCAN", "program": "dft", "energy_above_hull_meV_per_atom": 76, "magnetic_order": "none"}, "notes_on_the_results": {"notes": ["The plasma frequency is 4.55 eV along c, 4.13 along a and 4.03 along b, with a root mean square of 4.24. On their own k-mesh, these sums have 0.49 states per eV and atom at the Fermi level.", "The resistivity times λ is 11.1 × 10⁻¹⁶ Ω m² along c, 13.4 along a and 13.8 along b, with a harmonic mean of 12.6."]}, "run_times": {"this_property": ["r²SCAN single point with band energies, 3 runs (6 atoms, 560 k-points): from 10 s (bands at 166 k-points) to 52 s (bands at 320 k-points) on 4 vCPUs (Intel Xeon), summing to 87 s.", "r²SCAN single point with band energies, 2 runs (6 atoms, 560 k-points): 7 s (bands at 420 k-points) and 7 s (bands at 1,129 k-points) on 16 vCPUs.", "BoltzTraP2, band interpolation and Boltzmann transport, 3 runs (6 atoms, 6 bands): from 5 s (166 irreducible k-points) to 14 s (1,129 irreducible k-points) on 4 vCPUs (AMD EPYC), summing to 26 s.", "Together these used 11 vCPU-minutes."]}}